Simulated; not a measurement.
{"formula": "LiTaAs2O6", "space_group": "C2", "property": "spin–orbit splittings at the band edges", "method": {"name": "r²SCAN with spin–orbit coupling", "program": "dft", "known_error": "In our tests on 11 semiconductors with no atom heavier than tellurium, r²SCAN's split-off energies were typically 5% under the measured ones (in Carrier and Wei, arXiv:cond-mat/0403409), while its gaps are usually too narrow, and its spin splittings have had only one test against measurement (Sakano et al., arXiv:1205.3005)."}, "notes": ["The bands, and so the gap, were made self-consistent with spin–orbit coupling, with no atom moved.", "Coordinates of k are in the reciprocal axes of the conventional cell.", "The remaining notes are on the crystal's structure and ground state.", "In a wide-gap oxide of Ti, V, Nb, Ta, Mo or W, the gap in r²SCAN is typically 0 to 15% below the measured edge of absorption, by our tests."], "values": {"r²SCAN_gap_without_the_coupling_eV": 4.19, "r²SCAN_gap_with_the_coupling_eV": 4.12, "valence_top_at": "near k = (0.37, 0, −0.58)", "conduction_bottom_at": "near k = (0.42, 0.42, 0.12)", "valence_spin_splitting_meV": 19, "conduction_spin_splitting_meV": 32, "conduction_spin_splitting_coefficient_α_eV_Å": 0.12}, "structure": {"cell": {"a": 9.281, "b": 6.257, "c": 6.009, "beta": 127.89}, "sites": [["Li", "2a", 0, 0, 0], ["Ta", "2b", 0, 0.4158, 0.5], ["As", "4c", 0.2506, 0.0644, 0.6915], ["O", "4c", 0.0639, 0.6108, 0.3298], ["O", "4c", 0.066, 0.1506, 0.3469], ["O", "4c", 0.2472, 0.8345, 0.1889]], "relaxed_in": "r²SCAN", "starting_structure": "a calculated one from the Alexandria database"}, "ground_state": {"method": "r²SCAN", "program": "dft", "energy_above_hull_meV_per_atom": 75, "magnetic_order": "none"}, "notes_on_the_results": {"notes": ["Without the coupling, neither edge is a threefold level that lies clear of the other bands, so no split-off energy is given.", "Spins at the valence edge: the band's two branches lie 19 meV apart, with their spins roughly along [1 0 0]. The edge is a valley away from the k-points at which time reversal makes them meet, so it has no linear coefficient. Of such points the band comes nearest to the edge at the zone-boundary point k = (0, 0, 0.5), 32 meV lower, near which its branches part by 2αk, with α of 0.06 eV Å roughly along [3 0 −1] and next to nothing across it.", "Spins at the conduction edge: the band's two branches lie 32 meV apart. The edge lies 0.158 Å⁻¹ from the zone-boundary point k = (0.5, 0.5, 0), where time reversal makes them meet, and 12 meV lower than the band there. Near that point they part by 2αk, with a linear coefficient α of 0.12 eV Å roughly along [0 1 −3], 0.07 roughly along [2 −3 1], and next to nothing at right angles to both. The spins mix Rashba's pattern with Dresselhaus's. Their component along any one axis makes up at most 81% of their squared length, with each direction of k weighted by its splitting squared. But the spin–orbit field that splits the branches keeps less to one axis than the spins do, since they follow it more fully along some axes than along others. The field's share, which is the largest α² over the sum of α² along α's three principal axes, is 73%, and counts as the overall share. Rashba's pattern makes up 18% of the spins' squared length, with the same weights."]}, "run_times": {"this_property": ["r²SCAN+SOC single point with band energies (10 atoms, 4×4×4 k-mesh, with a search for the band edges over many further k-points): 24 s on 16 vCPUs (Intel Xeon)."]}}